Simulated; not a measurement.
{"formula": "BaCaMgAsP", "space_group": "Cmc2_1", "property": "point defect", "of": {"defect": "Tb on Ca's site"}, "method": {"name": "HSE06 supercell at one k-point, with the atoms held where r²SCAN+rVV10 left them after a search in PBEsol, and corrected for its size, with the 4f electrons of Tb held in the core, as many as Tb³⁺ has", "program": "VASP 6.6.1, with our DFT code for the band gap and the permittivities, and pydefect 0.10.1 for the correction", "known_error": "This sort of defect wasn't checked systematically, but donors' levels deeper than 0.1 eV were 0.3 eV from measured ones on average, and anion vacancies' 0.5 eV; any level at which the 4f shell of Tb gains or loses an electron is missing, and so is any charge that needs one."}, "notes": ["Charges from +1 to −1 were calculated, in a supercell of 50 atoms whose images lie 11.3 Å apart. There, at one mean-value k-point, away from Γ, VASP relaxed ten defect structures with PBEsol, and then, with r²SCAN+rVV10, the best at each charge that the defect held. A relaxation stops, often at its first step in the second functional, once it is predicted to gain under 4 meV more in the first or 8 meV in the second, and that gain is counted. One that runs out of steps may have up to 50 meV left. The size correction (after Kumagai and Oba) uses a static permittivity of 14.7 to 17.4 by axis.", "Only the nearest neighbours are listed, so longer bonds may be left out.", "A shallow level's depth isn't the hybrid's own, since the model takes its mass and permittivity from the study in r²SCAN."], "caution": "Some of these results are doubtful; see the notes after them.", "structure": {"cell": {"a": 4.394, "b": 17.381, "c": 7.118}, "sites": [["Ba", "4a", 0, 0.2018, 0], ["Ca", "4a", 0, 0.0287, 0.309], ["Mg", "4a", 0, 0.4066, 0.1412], ["As", "4a", 0, 0.4443, 0.5171], ["P", "4a", 0, 0.1613, 0.5511]], "relaxed_in": "r²SCAN+rVV10", "starting_structure": "a calculated one from the Open Quantum Materials Database"}, "values": {"host_band_gap_eV": 1.31, "stable_charges": [1, 0], "further_charges_may_be_stable": true, "transition_levels": [{"charges": "+1/0", "above_valence_band_eV": 1.29, "below_conduction_band_eV": 0.02, "kind": "shallow donor"}]}, "ground_state": {"method": "r²SCAN+rVV10", "program": "our DFT code", "energy_above_hull_meV_per_atom": 4, "magnetic_order": "none"}, "notes_on_the_results": {"notes": ["VASP then ran HSE06 on two of the defect's structures and on the perfect cell, with the atoms held. Those are the states that were stable in r²SCAN or might become so, and the hybrid hasn't tested any other charge. The valence-band top is the perfect cell's highest level, moved by r²SCAN's step from its k-point to the true top, and the gap of 1.3 eV is HSE06's by our DFT code.", "As the Fermi level rises through the gap, the defect's charge goes from +1 to 0. (+1/0) is shallow: no deeper state of its electron was found, and a hydrogen-like model with a calculated band mass of 0.36 free-electron masses binds it by roughly 0.019 eV. No negative state was found to be stable in the gap.", "Counting from the valence-band top, the study from r²SCAN+rVV10's energies, in the same gap, has (+1/0) shallow, about 0.019 eV from the conduction-band bottom by a hydrogen-like model.", "At a charge of +1, it has 1 P at 2.77 Å, 4 As at 2.95 to 3.02 Å and 4 Mg at 3.31 to 3.44 Å, where Ca had 1 P at 2.88 Å, 4 As at 3.03 to 3.06 Å and 4 Mg at 3.28 to 3.42 Å.", "In HSE06 some of the charge is in a band at a charge of 0, so that state is left out.", "The 4f electrons of Tb are held in the core, so any band edge, level or trapping that they would bring is left out. At a charge of −1 the extra electrons spread widely from each of the search's usual starting structures that settled in PBEsol, whose conduction band lies too low. So four distorted starting structures were relaxed again at a k-point where that band lies 0.25 eV higher. None gave a settled structure with those electrons localised in the gap. A DX centre isn't ruled out.", "These further numbers aren't settled. A state at a charge of 0 isn't counted, since some of the charge is in a band. If it is counted, then by HSE06's own states, at +1 and 0, (+1/0) lies 0.17 eV inside the conduction band. The energy of so spread an electron depends on the cell. At its one k-point, the perfect crystal's lowest empty level lies 0.46 eV above the conduction-band bottom, and the electron gains up to 0.10 eV by exchange with itself.", "The remaining notes are on the crystal's structure and ground state.", "At its size, the gap in r²SCAN+rVV10 is typically 20 to 40% too narrow, by our tests, and can be under half the real one."]}, "run_times": {"this_property": ["Our DFT code, r²SCAN single point, 2 runs (10 atoms): 15 s (40 k-points) and 27 s (162 k-points) on 4 vCPUs (AMD EPYC).", "Our DFT code, r²SCAN single point with band energies, 2 runs (10 atoms, 40 k-points): 12 s (bands at 8 k-points) and 29 s (bands at 63 k-points) on 4 vCPUs (AMD EPYC).", "Our DFT code, HSE06 single point with band energies (10 atoms, 48 k-points, bands at 2 k-points): 2.2 min on 16 vCPUs (Intel Xeon).", "Our DFT code, r²SCAN single point with band energies (10 atoms, 80 k-points, bands at 4 k-points): 15 s on 4 vCPUs (Intel Xeon).", "Our DFT code, r²SCAN DFPT Γ-point phonons, permittivity and Born charges with their ground state (10 atoms, 120 k-points, further k-points of its own for the field's response): 2.9 min on 16 vCPUs (Intel Xeon).", "pydefect, finite-size charge corrections, 10 runs: 2 to 3 s each on 4 vCPUs, summing to 21 s.", "Its runs, timed or not, include those on the perfect crystal, and the semilocal search for the defect's structures."]}}